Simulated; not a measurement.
{"formula": "Ca5FeO6", "space_group": "C2/m", "property": "lattice thermal conductivity", "of": {"temperature_K": 300}, "method": {"name": "the phonons' Boltzmann equation with three-phonon, four-phonon and isotope scattering but none by spins, and wave-like tunnelling between branches, on forces from r²SCAN+U", "program": "The DFT code, phono3py 4.13 and FourPhonon 1.3, with our own scripts for the force constants", "known_error": "In our test of r²SCAN near 300 K on 44 crystals that are bonded in three dimensions, it lay typically 13% above single crystals' measured values and 50% above polycrystals', and one in ten was off by a factor of 2. None of those was a metal or a magnet, or held hydrogen."}, "notes": ["The crystal is taken as perfectly ordered, and any mixing of its elements on one kind of site, as in a solid solution, would usually lower the conductivity, and greatly if their masses differ widely.", "The conductivity is a mean over directions, for the perfect lattice as it is at 0 K, whether or not that survives to this temperature.", "The force constants were fitted to the forces in 58 randomly displaced supercells, with Born charges found by perturbation theory with PBEsol+U, on the crystal as relaxed in that, with a U of 3.5 eV on Fe.", "The forces are those of the antiferromagnetic state that was calculated, at 0 K. Heat that the spins carry is left out, and so is their scattering of phonons. That scattering would lower the lattice's part, above all where the spins are disordered. In our test at 300 K, MnF₂, MnO and MnTe, and NiO and Fe₂O₃ with a U, came out at 0.7 to 1.4 times their measured conductivities, but Cr₂O₃ at 3.4 times.", "The strongest bonds set the cubic forces' share, which says little of a loosely held atom.", "The carriers' medians are weighted by the heat that each mode carries, and that of the free path needn't be the product of the other two. These medians follow whichever modes still carry the heat, so more scattering can raise them.", "Branches are counted from the lowest at each wavevector.", "The phonons' mesh has 810 wavevectors, and a listed mode's share of the heat is that of all its equivalent wavevectors together. The modes nearest Γ also stand for the longer waves that the mesh misses, so their shares, and those of the lowest frequencies, depend on the mesh.", "Tunnelling between branches is in the conductivity, and is left out of the shares of the heat and of the medians.", "This cell is nearly made up of copies of a smaller one, whose branches it folds together, so tunnelling's share isn't settled. In our test, on structures that a learned potential relaxed and with its forces, practically pure MgO, Si and AlN in cells of 16 to 64 atoms got 11 to 25% less conductivity than in their own cells, and up to 22% of it counted as tunnelling, against under 1%.", "An element's sites are numbered in the order in which the structure lists them.", "The heat capacity and the diffusivity too are the vibrations' alone.", "Wavevectors q are in the reciprocal axes of the conventional cell. After ≡ comes the shortest equivalent one.", "The remaining notes are on the crystal's structure and ground state.", "In our tests on oxides, the gap in r²SCAN with a U missed measured ones by 0.5 eV on average, and was about as often too wide as too narrow.", "r²SCAN+U can choose the wrong magnetic order, or give one to a crystal that really has none."], "caution": "The crystal's structure or ground state is in some doubt; see the notes after the results.", "structure": {"cell": {"a": 5.752, "b": 10.073, "c": 5.743, "beta": 108.51}, "sites": [["Ca", "2a", 0, 0, 0], ["Ca", "4g", 0, 0.335, 0], ["Ca", "4h", 0, 0.1695, 0.5], ["Fe", "2d", 0, 0.5, 0.5], ["O", "4i", 0.2674, 0, 0.7313], ["O", "8j", 0.2484, 0.1646, 0.2476]], "relaxed_in": "r²SCAN+U (U = 2.5 eV on Fe)", "starting_structure": "a calculated one from the Alexandria database"}, "values": {"conductivity_W_per_m_K": 6.4, "conductivity_by_axis_W_per_m_K": {"a": 7.0, "b": 6.0, "c": 6.7}, "principal_conductivities_W_per_m_K": [5.7, 6.0, 7.5], "isotopically_pure_conductivity_W_per_m_K": 6.4, "conductivity_in_100_nm_grains_W_per_m_K": 4.1, "conductivity_by_axis_within_one_100_nm_grain_W_per_m_K": {"a": 4.5, "b": 3.7, "c": 4.3}, "frequency_below_which_heat_is_carried_in_100_nm_grains_cm-1": {"50%": 109, "90%": 338}, "percent_of_heat_by_the_lowest_three_branches_in_100_nm_grains": 56, "lattice_thermal_diffusivity_mm2_per_s": 2.4, "isochoric_heat_capacity_MJ_per_m3_K": 2.65, "heat_carriers": {"median_free_path_nm": 41, "median_speed_km_per_s": 4.3, "median_lifetime_ps": 8.3, "percent_of_heat_capacity_that_carries_half_the_heat": 0.36}, "frequency_below_which_heat_is_carried_cm-1": {"50%": 71, "90%": 274}, "percent_of_heat_by_frequency_cm-1": {"0 to 50": 29, "50 to 100": 36, "100 to 150": 8, "150 to 200": 7, "200 to 250": 8, "250 to 300": 3, "300 to 350": 3, "350 to 400": 1, "over 400": 4}, "percent_of_heat_by_branch": {"1": 23, "2": 30, "3": 20, "4": 1, "5": 1, "6": 2, "7 to 36": 23}, "modes_that_carry_the_most_heat": [{"branch": 2, "at": "q = (0, 1/5, 0)", "equivalent_wavevectors": 2, "frequency_cm-1": 30, "speed_km_per_s": 4.5, "lifetime_ps": 130, "percent_of_heat": 5.5}, {"branch": 1, "at": "q = (1/9, 1/5, 0)", "equivalent_wavevectors": 4, "frequency_cm-1": 41, "speed_km_per_s": 4.3, "lifetime_ps": 66, "percent_of_heat": 4.2}, {"branch": 2, "at": "q = (1/9, 0, −1/9)", "equivalent_wavevectors": 2, "frequency_cm-1": 37, "speed_km_per_s": 4.5, "lifetime_ps": 98, "percent_of_heat": 4.2}, {"branch": 1, "at": "q = (1/9, 0, −1/9)", "equivalent_wavevectors": 2, "frequency_cm-1": 36, "speed_km_per_s": 4.5, "lifetime_ps": 100, "percent_of_heat": 4.1}, {"branch": 3, "at": "q = (1/9, 0, 0)", "equivalent_wavevectors": 2, "frequency_cm-1": 52, "speed_km_per_s": 7.6, "lifetime_ps": 34, "percent_of_heat": 4.0}, {"branch": 3, "at": "q = (0, 0, 1/9)", "equivalent_wavevectors": 2, "frequency_cm-1": 53, "speed_km_per_s": 7.8, "lifetime_ps": 32, "percent_of_heat": 3.8}, {"branch": 1, "at": "q = (0, 1/5, 1/9)", "equivalent_wavevectors": 4, "frequency_cm-1": 41, "speed_km_per_s": 4.3, "lifetime_ps": 44, "percent_of_heat": 2.9}, {"branch": 3, "at": "q = (0, 1/5, 0)", "equivalent_wavevectors": 2, "frequency_cm-1": 49, "speed_km_per_s": 7.3, "lifetime_ps": 20, "percent_of_heat": 2.2}], "heat_capacity_weighted_anharmonic_linewidth_percent_of_frequency": 3.0, "cubic_forces_at_classical_thermal_displacements_percent_of_harmonic": 15, "four_phonon_percent_of_heat_carrying_phonons_scattering": 14, "tunnelling_percent_of_conductivity": null}, "ground_state": {"method": "r²SCAN+U", "program": "dft", "energy_above_hull_meV_per_atom": 34, "magnetic_order": "antiferromagnetic", "kind_of_order_is_decided_in_this_method": false}, "notes_on_the_results": {"notes": ["The direction of the lowest principal value lies 31° from the normal to a and b.", "The conductivity would be 18% higher without four-phonon scattering, and unchanged in the relaxation-time approximation.", "Our own correction for the longest sound waves, which phono3py's mesh samples poorly, gives 15% of the conductivity.", "The grains' walls are taken to scatter every phonon. The conductivity in grains includes 0.58 W/(m K) of tunnelling, which was calculated again with the walls' scattering added to the modes' widths. The values by axis within one grain include tunnelling.", "Tunnelling isn't calculated again for the mean values without four-phonon scattering and with one isotope of each element, but is held at 0.58 W/(m K).", "By the fitted force constants, the lowest optical mode at Γ is 132 cm⁻¹, with 72% of its kinetic energy on Fe, 16% on Ca and 12% on O (12% on O2); and the lowest mode of the waves that double the cell, at the zone-boundary point q = (1, 0, 0) ≡ (0, 1, 0), is 100 cm⁻¹, with 74% of its kinetic energy on Fe and 21% on Ca. A mode can be low because its atoms are heavy, so these shares needn't show which atom is held most loosely.", "A separate calculation of its harmonic spectrum, by frozen waves, found no imaginary mode at its own wavevectors.", "The remaining notes are on the crystal's structure and ground state.", "The lowest calculated mixture of competing phases rests on the fitted energy of Fe, with which that metal's compounds are usually off by 0.1 eV for each of its atoms, and seldom by over 0.3. Alloys and other metal-rich compounds of Fe are left out in r²SCAN+U, and one of them might lower the mixture.", "The magnetic order is undecided, since the lowest states are too close to rank with confidence.", "The gap depends on the order: in r²SCAN+U and on the same k-points, another state, with a net moment of 4.0 μB per formula unit, has a gap that is 0.25 eV narrower."]}, "run_times": {"this_property": ["Drawing of randomly displaced supercells: 2 s on 4 vCPUs (AMD EPYC).", "r²SCAN+U single point, 62 runs (spin-polarised): from 18 s (72 atoms, 3 k-points) to 11 min (120 atoms, 6 k-points) on 16 vCPUs, summing to 96 min.", "PBEsol+U single point, 4 runs (24 atoms, spin-polarised): from 14 s (24 k-points, light settings) to 22 s (30 k-points) on 4 vCPUs (Intel Xeon), summing to 65 s.", "PBEsol+U single point (24 atoms, 147 k-points, spin-polarised): 24 s on 16 vCPUs (Intel Xeon).", "PBEsol+U search for the lowest filling of the orbitals, 2 runs (24 atoms, 12 k-points, spin-polarised, light settings): 12 to 50 s each on 4 vCPUs (Intel Xeon).", "PBEsol+U relaxation (24 atoms, 30 k-points, spin-polarised, 7 steps): 9 s on 16 vCPUs (AMD EPYC).", "PBEsol+U single point with band energies, 2 runs (24 atoms, 147 k-points, spin-polarised): 38 s (bands at 23 k-points) and 58 s (bands at 77 k-points) on 16 vCPUs (Intel Xeon).", "PBEsol+U DFPT permittivity and Born charges with their ground state (24 atoms, 48 k-points, further k-points of its own for the field's response, spin-polarised): 89 s on 16 vCPUs (AMD EPYC).", "phono3py and FourPhonon, phonon Boltzmann transport with three-phonon scattering and randomly sampled four-phonon processes, after a fit of force constants to given forces (12 atoms, 810 three-phonon q-points): 5.0 min on 16 vCPUs (AMD EPYC).", "Together these used 28 vCPU-hours."]}}